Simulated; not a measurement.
{"formula": "CdIn4P4Se", "space_group": "R3m", "property": "point defect", "of": {"defect": "Cd vacancy"}, "method": {"name": "HSE06 supercell at one k-point, with the atoms held where r²SCAN+rVV10 left them after a search in PBEsol, and corrected for its size", "program": "VASP 6.6.1, with our DFT code for the band gap and the permittivities, and pydefect 0.10.1 for the correction", "known_error": "This sort of defect wasn't checked systematically, but donors' levels deeper than 0.1 eV were 0.3 eV from measured ones on average, and anion vacancies' 0.5 eV; it binds localised holes less deeply than our study in r²SCAN, by up to 2 eV in the widest gaps."}, "notes": ["Charges from +2 to −2 were calculated, in a supercell of 70 atoms whose images lie 11.1 Å apart. There, at one mean-value k-point, away from Γ, VASP relaxed 22 defect structures with PBEsol, and then, with r²SCAN+rVV10, the best at each charge that the defect held. A relaxation stops, often at its first step in the second functional, once it is predicted to gain under 4 meV more in the first or 8 meV in the second, and that gain is counted. One that runs out of steps may have up to 50 meV left. The size correction (after Kumagai and Oba) uses a static permittivity of 12.1 to 12.2 by axis.", "At a charge of 0 or above, the vacancy's holes can bond the anions around it in many ways. So further starting structures brought those anions together, or moved one towards the empty site. The most promising new structures, if any, were also relaxed in r²SCAN+rVV10, and count where it finds them clearly lower. A still lower one isn't ruled out."], "caution": "Some of these results are doubtful; see the notes after them.", "structure": {"cell": {"a": 4.178, "c": 51.618}, "sites": [["Cd", "3a", 0, 0, 0], ["In", "3a", 0, 0, 0.1957], ["In", "3a", 0, 0, 0.3977], ["In", "3a", 0, 0, 0.5945], ["In", "3a", 0, 0, 0.7967], ["P", "3a", 0, 0, 0.0484], ["P", "3a", 0, 0, 0.2455], ["P", "3a", 0, 0, 0.4475], ["P", "3a", 0, 0, 0.8464], ["Se", "3a", 0, 0, 0.645]], "relaxed_in": "r²SCAN+rVV10", "starting_structure": "a calculated one, made by putting other elements into a structure from the Materials Project or the Crystallography Open Database and relaxing it with the learned potential PET-OMat"}, "values": {"host_band_gap_eV": 1.25, "stable_charges": null, "transition_levels": [{"charges": "+2/0", "above_valence_band_eV": null, "below_conduction_band_eV": null}, {"charges": "0/-1", "above_valence_band_eV": null, "below_conduction_band_eV": null}, {"charges": "-1/-2", "above_valence_band_eV": 0.75, "below_conduction_band_eV": 0.49}]}, "ground_state": {"method": "r²SCAN+rVV10", "program": "our DFT code", "energy_above_hull_meV_per_atom": 11, "magnetic_order": "none"}, "notes_on_the_results": {"notes": ["VASP then ran HSE06 on four of the defect's structures and on the perfect cell, with the atoms held. Those are the states that were stable in r²SCAN or might become so, and the hybrid hasn't tested any other charge. The valence-band top is the perfect cell's highest level, moved by r²SCAN's step from its k-point to the true top, and the gap of 1.2 eV is HSE06's by our DFT code.", "As the Fermi level rises through the gap, the defect's charge seems to go from +2 to 0, then −1, then −2. (+2/0) isn't settled: at a charge of 0, a further hole may well be held like the one before it, but this method can't show by how much. The charge of +2 may not be stable at all, since the state at a charge of 0 may lie lower. (0/−1) isn't settled: at a charge of 0, a further hole may well be held like the one before it, but this method can't show by how much. (−1/−2) lies 0.75 eV above the valence-band top and 0.49 eV below the conduction-band bottom.", "Counting from the valence-band top, the study from r²SCAN+rVV10's energies, in the same gap, has (0/−1) not settled; (−1/−2) at 0.67 eV. That study's energy at a charge of −1 isn't plain r²SCAN's, whose self-interaction tends to spread a carrier. The trapped hole's energy is taken from its orbital, as calculated in the same structure without that carrier.", "At a charge of −2, its nearest P (at first 2.50 Å away) moves about 0.3 Å inwards, and its 3 nearest Se (at first 2.66 Å away) move about 0.3 Å inwards. At a charge of −1, with one unpaired electron and 73% of the atoms' spin on one P, its nearest P (at first 2.50 Å away) moves about 0.15 Å outwards, and its 3 nearest Se (at first 2.66 Å away) move about 0.3 Å inwards. At a charge of +2, one P atom nearby moves 2.7 Å, into the empty site, and then has 3 Se at 2.31 to 2.33 Å.", "With self-interaction taken out, the study in r²SCAN traps a hole 0.67 eV from the valence-band top, at a charge of −1. Methods can differ by half an eV or more on such a carrier, even on one structure.", "These further numbers aren't settled. By HSE06's own states, at +2, −1 and −2, (+2/−1) lies 0.02 eV above the valence-band top.", "At a charge of +2 it has in effect become P on Cd's site beside a vacancy of P. No barrier to that change was calculated, so a plain vacancy may persist, with other levels. Only the nearest neighbours are listed, so longer bonds may be left out.", "The remaining notes are on the crystal's structure and ground state.", "At its size, the gap in r²SCAN+rVV10 is typically 20 to 40% too narrow, by our tests, and can be under half the real one."]}, "run_times": {"this_property": ["Our DFT code, r²SCAN single point, 2 runs (10 atoms): 10 s (49 k-points) and 15 s (196 k-points) on 4 vCPUs.", "Our DFT code, r²SCAN single point with band energies, 2 runs (10 atoms, 121 k-points): 14 s (bands at 3 k-points) and 24 s (bands at 72 k-points) on 4 vCPUs (AMD EPYC).", "Our DFT code, HSE06 single point with band energies (10 atoms, 100 k-points, bands at 1 k-point): 2.1 min on 16 vCPUs (AMD EPYC).", "Our DFT code, r²SCAN single point with band energies (10 atoms, 100 k-points, bands at 4 k-points): 13 s on 4 vCPUs (AMD EPYC).", "Our DFT code, r²SCAN DFPT Γ-point phonons, permittivity and Born charges with their ground state (10 atoms, 121 k-points, 484-point k-mesh for the density and further k-points of its own for the field's response): 2.1 min on 16 vCPUs (AMD EPYC).", "pydefect, finite-size charge corrections, 27 runs: 2 to 6 s each on 4 vCPUs (AMD EPYC), summing to 71 s.", "Its runs, timed or not, include those on the perfect crystal, and the semilocal search for the defect's structures."]}}